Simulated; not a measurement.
{"molecule": "BMe2(acac)", "what": "The cross section and rate for the ionisation of (acetylacetonato)dimethylborane by electrons, with its polarisability, in the gas", "formula": "C7H13BO2", "ligands": {"Me": "methyl", "acac": "acetylacetonato"}, "about": "Each species is calculated as one molecule in vacuum, in its lowest form found. Molecules are chosen to fill series, and some have never been made.", "series": ["The ions of MMe2(acac), in the gas", "The ions of BMe2X, in the gas"], "method": {"structure": "The lowest form found of the neutral, a singlet, from starts that the learned potential OrbMol-v2 proposed. It was relaxed in ωB97X-D3(BJ), in PySCF.", "cross_section": "The binary-encounter-Bethe (BEB) model of Kim and Rudd (Phys. Rev. A 50, 3954), a formula with no fitted constant, on the binding and kinetic energies of Hartree–Fock orbitals from PySCF 2.15.1. Those are in def2-TZVP. The level with the largest share (97%) of the orbital that ωB97X-D3(BJ)'s ion lacks is moved to ωB97M-V's vertical ionisation energy, as is any that lies above that, and the others keep Hartree–Fock's energies, which are often too deep. The rates depend strongly on those levels, so they're rougher than the peak. It's the total over all the ions that a collision gives, but leaves out excitation followed by autoionisation. Orbitals of like energies are listed together.", "on_G₀W₀'s_levels": "The same sum, on ωB97X-D3(BJ)'s orbitals in that basis, with their binding energies from PySCF's G₀W₀ (density-fitted, by analytic continuation), and with no level moved. Each estimates a band of the photoelectron spectrum, without spin–orbit coupling, though beyond about 20 eV a real band often breaks up into satellites. Levels that DFT puts deeper than 40 eV only keep DFT's energies, and are marked so. A level's make-up is Löwdin's, in the free atoms' orbitals.", "dipole_and_polarisability": "ωB97M-V without its VV10 term, in PySCF, with all electrons in x2c-TZVPPall and diffuse functions. The polarisability is the electronic part alone, from the dipole in small static fields."}, "checks_against_measurements": ["On 13 measured peak cross sections of main-group molecules (etchants, CO2 and halides of Si, Ga, Ge and Sn), BEB on Hartree–Fock's levels is off by a mean of 1.54 Å² (20.6%), and it misses the limits that were set beforehand (20% in values, 50% in their differences, and 85% of those with the right sign). Its mean signed error is -9.8%, and its largest is 3.71 Å². Its differences between related molecules are 38% off, and 10 of the 11 that are clearly not zero have the right sign. On those 13, BEB on G₀W₀'s levels is off by 22.7%, and misses the limits too. On 7 more (alcohols, oxides of nitrogen and C2H2), which are too few to judge, the two are off by 12.5% and 20.6%, or 16.1% and 19.5% with a rough value for SiMe4.", "The rates, and the cross sections away from the peak, aren't checked.", "On 240 measured photoelectron bands up to 20 eV, of 50 small closed-shell molecules with no metal (matched in order), G₀W₀ is off by a mean of 0.24 eV (1.6%) and at most 1.0 eV, which passes the limit of 3% that was set beforehand. On 58 measured first bands of closed shells, many with heavy atoms, G₀W₀ is off by a mean of 0.15 eV (1.3%) and at most 0.5 eV, which passes the limit of 3% that was set beforehand. Radicals' aren't checked.", "On 16 measured polarisabilities (of hydrides, halides, three metallocenes and OsO4), ωB97M-V is off by a mean of 0.31 Å³ (3.6%), which passes the limit of 6% that was set beforehand, as do its trends. It had no case like this one, so this counts as unchecked."], "vertical_ionisation_energy_eV": {"ωB97M-V": 8.7, "PBE0-D3(BJ)": 8.45, "r²SCAN-D4": 8.28, "B2GP-PLYP-D3(BJ)": 8.74, "CCSD(T)": 8.79}, "Hartree–Fock_orbitals_[binding_eV,kinetic_eV,electrons]": [[9.5, 41.1, 2, "moved to the ionisation energy"], [11.2, 31.6, 2], [12.3, 37.7, 2], [12.5, 58.5, 2], [13.2, 29.3, 4], [13.7, 30.0, 2], [14.5, 27.5, 2], [14.7, 42.6, 2], [14.7, 49.6, 2], [15.4, 33.5, 4], [15.9, 28.5, 2], [16.6, 39.5, 2], [16.7, 33.0, 2], [16.9, 45.6, 2], [17.6, 35.4, 2], [19.1, 40.2, 2], [19.7, 47.0, 2], [21.6, 48.2, 2], [22.6, 48.4, 2], [24.0, 33.5, 2], [25.3, 34.4, 2], [26.8, 37.9, 2], [28.2, 40.4, 2], [29.8, 44.7, 2], [38.1, 72.5, 2], [39.1, 67.0, 2], [206.5, 296.8, 2], [306.2, 435.9, 14], [559.9, 794.3, 4]], "BEB_cross_section_Å²": {"10 eV": 0.206, "12 eV": 0.602, "15 eV": 2.03, "20 eV": 6.2, "30 eV": 13.1, "50 eV": 19.3, "70 eV": 20.9, "100 eV": 20.7, "200 eV": 16.8, "500 eV": 10.0, "1000 eV": 6.12}, "its_peak": {"eV": 80, "Å²": 21.0}, "BEB_rate_coefficient_for_Maxwellian_electrons_m³_per_s": {"kT = 2 eV": {"value": 4e-16, "with_the_methods'_highest_and_lowest_ionisation_energies": [3.9e-16, 4.8e-16]}, "kT = 3 eV": {"value": 3.3e-15, "with_the_methods'_highest_and_lowest_ionisation_energies": [3.2e-15, 3.6e-15]}, "kT = 5 eV": {"value": 2.3e-14, "with_the_methods'_highest_and_lowest_ionisation_energies": [2.2e-14, 2.4e-14]}, "kT = 10 eV": {"value": 1.3e-13, "with_the_methods'_highest_and_lowest_ionisation_energies": [1.3e-13, 1.3e-13]}}, "on_G₀W₀'s_levels": {"G₀W₀_levels_[binding_eV,kinetic_eV,electrons,make-up]": [[8.9, 45.5, 2, "57% C 2p, 31% O 2p"], [10.6, 32.8, 2, "70% C 2p"], [11.0, 62.1, 2, "64% O 2p, 30% C 2p"], [11.4, 38.9, 2, "55% C 2p"], [12.5, 30.9, 4, "54% C 2p, 36% H 1s"], [12.9, 31.5, 2, "52% C 2p, 34% H 1s"], [13.0, 54.9, 2, "52% O 2p, 28% C 2p"], [13.4, 42.1, 2, "40% C 2p, 37% O 2p"], [13.7, 26.4, 2, "57% C 2p, 29% H 1s"], [14.3, 34.9, 4, "50% C 2p, 28% H 1s"], [14.9, 29.1, 2, "57% C 2p, 36% H 1s"], [15.2, 41.7, 4, "56% C 2p"], [15.5, 32.4, 2, "56% C 2p, 21% H 1s"], [16.0, 33.9, 2, "55% C 2p, 27% O 2p"], [17.1, 38.4, 2, "46% C 2p, 23% O 2p"], [17.6, 46.9, 2, "45% C 2p, 37% O 2p"], [19.3, 48.5, 2, "37% O 2p"], [20.0, 49.0, 2, "30% C 2p, 27% C 2s"], [21.2, 34.3, 2, "48% C 2s, 34% H 1s"], [22.2, 35.5, 2, "43% C 2s, 29% H 1s"], [23.3, 39.0, 2, "42% C 2s, 33% C 2p"], [24.6, 41.5, 2, "48% C 2s, 21% C 2p"], [25.4, 45.6, 2, "55% C 2s"], [32.1, 73.4, 2, "59% O 2s"], [32.9, 67.0, 2, "53% O 2s"], [186.2, 296.3, 2, "99% B 1s", "DFT's"], [280.1, 435.4, 14, "99% C 1s", "DFT's"], [523.6, 793.7, 4, "100% O 1s", "DFT's"]], "BEB_cross_section_Å²": {"10 eV": 0.148, "12 eV": 0.715, "15 eV": 2.81, "20 eV": 7.95, "30 eV": 15.8, "50 eV": 22.4, "70 eV": 23.9, "100 eV": 23.5, "200 eV": 18.8, "500 eV": 11.2, "1000 eV": 6.78}, "its_peak": {"eV": 76, "Å²": 24.0}, "BEB_rate_coefficient_for_Maxwellian_electrons_m³_per_s": {"kT = 2 eV": 4.8e-16, "kT = 3 eV": 4.1e-15, "kT = 5 eV": 2.8e-14, "kT = 10 eV": 1.6e-13}, "agreement": "Its first level, at 8.93 eV, is 3% above ωB97M-V's vertical ionisation energy. Its peak is 14% above that on Hartree–Fock's levels, and its rate at kT = 3 eV is 26% above theirs."}, "in_ωB97M-V": {"dipole_moment_D": 4.66, "mean_polarisability_Å³": 16.3}, "atoms_in_ωB97X-D3(BJ)_Å": "B 0.000 0.000 0.000; C 0.354 -1.208 -0.980; H 1.432 -1.440 -0.948; H 0.106 -0.956 -2.024; H -0.192 -2.131 -0.721; C 0.720 1.413 -0.253; H 0.418 2.191 0.470; H 0.491 1.794 -1.262; H 1.817 1.310 -0.186; C 0.196 -0.255 3.806; C -0.367 0.019 2.443; O 0.307 -0.449 1.463; C -1.580 0.695 2.260; C -2.163 0.674 0.986; C -3.574 1.122 0.746; O -1.544 0.226 -0.039; H 0.334 -1.340 3.927; H 1.191 0.211 3.881; H -0.452 0.127 4.606; H -2.137 1.072 3.116; H -3.566 1.951 0.021; H -4.068 1.446 1.671; H -4.142 0.296 0.292", "run_times": ["ωB97X-D3(BJ) relaxations of a neutral species, with its vibrations, and its single points in four functionals and with spin–orbit coupling, and its ions at that structure, its Hartree–Fock orbitals and its dipole in small fields, in PySCF (23 atoms): 1,450 s on 8 vCPUs (AMD EPYC).", "ωB97X-D3(BJ) single points of a neutral and its cation, with the neutral's Hartree–Fock orbitals and G0W0 levels, in PySCF (23 atoms): 194 s on 8 vCPUs (AMD EPYC)."]}